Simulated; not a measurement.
{"formula": "Ba3MgNb2O9", "space_group": "P-3m1", "property": "point defect", "of": {"defect": "Ti on Nb's site"}, "method": {"name": "r²SCAN supercell at one k-point, searched from several starting structures in PBEsol, relaxed in VASP, given its energies by single points in our DFT code, corrected for its size, and set against HSE06's band edges", "program": "VASP 6.6.1 for the supercells' structures, with our DFT code for their energies, our DFT code for the band edges and the permittivity, and pydefect 0.10.1 for the correction", "known_error": "Twenty-four acceptors' levels were 0.26 eV from measured ones on average, and mostly too deep, and localised holes were up to 0.8 eV too deep; formation energies were 0.5 eV off for Schottky and Frenkel pairs, nearly all in halides, and a like calculation of neutral oxygen vacancies was 0.8 eV off. All those tests but the oxygen vacancies' had VASP's energies for the supercells, and not our DFT code's. The cells weren't relaxed again in our DFT code, which would usually change the energies only slightly. A capture's relaxation and emission peak are more sensitive to that."}, "notes": ["Charges from +1 to −1 were calculated, in a supercell of 90 atoms whose images lie 10.0 Å apart. There, at one mean-value k-point, away from Γ, VASP relaxed seven defect structures with PBEsol, and then, with r²SCAN, the best at each charge that the defect held. A relaxation stops, often at its first step in the second functional, once it is predicted to gain under 4 meV more in the first or 8 meV in the second, and that gain is counted. One that runs out of steps may have up to 50 meV left. The size correction (after Kumagai and Oba) uses a static permittivity of 27 to 45 by axis.", "Where Ti has a partly filled d or f shell, its levels are less sure, since r²SCAN misplaces such a shell.", "The remaining notes are on the crystal's structure and ground state.", "In a wide-gap oxide of Ti, V, Nb, Ta, Mo or W, the gap in r²SCAN is typically 0 to 15% below the measured edge of absorption, by our tests."], "caution": "Some of these results are doubtful; see the notes after them.", "values": {"host_band_gap_eV": 4.27, "stable_charges": [1, 0, -1], "transition_levels": [{"charges": "+1/0", "above_valence_band_eV": null, "below_conduction_band_eV": null}, {"charges": "0/-1", "above_valence_band_eV": 0.97, "below_conduction_band_eV": 3.3, "kind": "hole localised at the defect"}], "formation_energy_with_fermi_level_at_valence_band_top_eV": {"+1": null, "0": 1.01, "-1": 1.98}, "formation_energy_with_fermi_level_in_mid_gap_eV": -0.16, "growth_for_these_energies": {"favours_the_defect": "most", "chemical_potentials_from_elements_at_0_K_eV": {"Ti": -8.88, "Nb": -9.45}, "in_equilibrium_with": ["O₂ gas at 1000 K and 1 bar", "solid MgO from the Materials Project", "solid Ba₂TiO₄ from the Materials Project", "solid BaTiO₃ from the Materials Project"]}, "unpaired_electrons": {"+1": null, "0": 1, "-1": 0}, "capture_of_a_carrier": {"charge_before": 0, "captures": "electron", "zero_phonon_line_eV": 3.3, "relaxation_energy_eV": 1.23, "mean_phonon_energy_meV": 55, "huang_rhys_factor": 22.6, "classical_barrier_to_nonradiative_capture_eV": 0.87, "emission_peak_if_radiative_eV": 2.07, "emission_width_at_300_K_eV": 0.69}}, "structure": {"cell": {"a": 5.785, "c": 7.1}, "sites": [["Ba", "1a", 0, 0, 0], ["Ba", "2d", "1/3", "2/3", 0.3331], ["Mg", "1b", 0, 0, 0.5], ["Nb", "2d", "1/3", "2/3", 0.8212], ["O", "3e", 0.5, 0, 0], ["O", "6i", 0.1718, 0.8282, 0.6745]], "relaxed_in": "r²SCAN", "starting_structure": "a measured one from the Crystallography Open Database"}, "ground_state": {"method": "r²SCAN", "program": "our DFT code", "energy_above_hull_meV_per_atom": 0, "magnetic_order": "none"}, "notes_on_the_results": {"notes": ["Aligned by the mean electrostatic potential, HSE06's valence-band top lies 0.74 eV below r²SCAN's, and its conduction-band bottom 0.30 eV above r²SCAN's, whose gap is 3.24 eV with the supercell's settings. Unless it is said below, a deep level stays put while those edges move, so its depth changes by that edge's shift.", "The formation energies and levels are from single points in our DFT code with r²SCAN, at the same k-point, on the structures that VASP relaxed: the perfect cell's and the defect's at charges of +1, 0 and −1, and also as the trapped hole distorts it. The elements' energies are our DFT code's too, as the chemical potentials are. The structures, the spins, the orbitals that decide which states count and the relaxation that follows a capture are VASP's. So are r²SCAN's own gap and band edges above, and the energy by which the perfect crystal traps a carrier, which therefore compares only roughly with the energies here.", "The level (+1/0) isn't settled, since if the localised hole comes out too deep, it comes out too near the valence band. At the level (0/−1) the hole is localised on a pair of O that were 2.78 Å apart. Its energy is taken from the orbital that it empties, in the distorted cell with that orbital filled, since r²SCAN would spread it out, and moves with the valence-band top from r²SCAN to HSE06.", "At a charge of −1, it has 6 O at 1.88 to 2.15 Å, where Nb had 6 O at 1.92 to 2.10 Å. At a charge of +1, it has 6 O at 1.83 to 2.22 Å, where Nb had 6 O at 1.92 to 2.10 Å, and lies 0.4 Å off the site. At a charge of 0 the defect has the localised hole. It is shared by two O, which close from 2.78 to 2.51 Å and hold 43% of its orbital each.", "At a charge of 0 the defect can capture an electron from the conduction-band bottom, which frees 3.30 eV. The atoms then move, by 2.5 amu^½ Å in mass-weighted distance, and give 1.23 eV to phonons, so the emission peaks at 2.07 eV. Of that relaxation, 0.34 eV is the correction for the cell's size, mostly for the ions' polarisation beyond it. The motion and its forces are only those within the cell. By the forces that set off that motion, the phonons' mean energy is 55 meV, and so the Huang–Rhys factor is 23. That makes the band 0.61 eV wide at half its height in the cold, and 0.69 eV at 300 K. The two states' parabolas cross 0.87 eV up, which is the classical barrier to capture without light. Any error in HSE06's gap passes into these energies. Stiff modes rule the phonons' mean energy, so the Huang–Rhys factor is a lower bound. In our tests in GaN, this method's emission peaks were 0.15 to 0.9 eV too low.", "By this method a hole also traps itself in the perfect crystal, by 0.48 eV, so no more than the rest of its depth binds it to the defect.", "O₂ is taken as no richer than at 1000 K and 1 bar, and all else is at 0 K. With the Fermi level less than 2.30 eV below the conduction-band bottom its energy is below zero, so it would form until it had pushed the Fermi level back.", "The charge 0 is stable by only 0.05 eV, which is within this method's error, so it may not be stable at all. This Ti has no valence electron left to give once the defect's charge is −1, so at +1 the further holes are on the host's atoms, some of which may have formed a new bond. Only the nearest neighbours are listed, so longer bonds may be left out. In such a compound of Nb, HSE06's gap may be too wide as well as too narrow, and the levels' depths err with it. The edges' error also passes into the formation energies of charged states, and of those with a shallow or localised carrier.", "With two or more holes, this defect may have a lower structure than the search found, since two O atoms can then bond, and not every pair was tried. So the values that this is likeliest to change aren't given, and the others are for the structures that were found."]}, "run_times": {"this_property": ["Our DFT code, r²SCAN single point, 6 runs: from 8 s (15 atoms, 4×4×4 k-mesh) to 2.6 min (90 atoms, 1 k-point, spin-polarised) on 4 vCPUs, summing to 6.3 min.", "Our DFT code, HSE06 single point with band energies (15 atoms, 36 k-points, bands at 2 k-points): 39 s on 16 vCPUs (AMD EPYC).", "Our DFT code, r²SCAN single point with band energies, 2 runs (15 atoms, 100 k-points): 9 s (bands at 4 k-points) and 14 s (bands at 16 k-points) on 4 vCPUs.", "Our DFT code, r²SCAN DFPT Γ-point phonons, permittivity and Born charges with their ground state (15 atoms, 4×4×4 k-mesh, further k-points of its own for the field's response): 44 s on 16 vCPUs (Intel Xeon).", "pydefect, finite-size charge corrections, 15 runs: 2 to 5 s each on 4 vCPUs, summing to 42 s.", "Its runs, timed or not, include those on the perfect crystal, and any on an element, but not those behind its hull of competing phases."]}}